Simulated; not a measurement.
{"formula": "Ba2Mg3Si4", "space_group": "C2/m", "property": "relaxed structure and formation energy", "method": {"name": "r²SCAN", "program": "dft", "known_error": "On alloys and other crystals with few anions or none in our tests, it missed measured formation enthalpies by 0.05 eV per atom and volumes by 1.5% on average."}, "notes": ["A learned potential took the relaxation's first steps, and DFT finished it. No distortion of lower symmetry was looked for, except any that an order of spins or orbitals brings, so the crystal may be unstable against one.", "The hull is built from a list of measured and predicted phases of these elements, in the same method. Most of those were relaxed by a learned potential and then loosely by DFT, which in a few left the potential's cell as it was.", "The states at the Fermi level are averaged over about 0.1 eV.", "A label such as Ba1 counts that element's sites, in the structure's order.", "The formation energy is relative to bcc Ba, hcp Mg and diamond Si.", "Our list of phases has no other structure of this formula, so none was compared."], "values": {"formation_energy_eV_per_atom": -0.415, "energy_above_hull_meV_per_atom": 0, "cohesive_energy_eV_per_atom": 3.51, "band_gap_eV": 0.0, "states_at_fermi_level_per_eV_per_atom": 0.17, "unenhanced_sommerfeld_coefficient_mJ_per_K2_per_mol_of_atoms": 0.41, "density_g_per_cm3": 3.49, "volume_Å3_per_atom": 24.28, "magnetic_order": "none", "dimensions_of_bonding": 3, "is_polar": false, "nearest_neighbours_Å": {"Si–Si": 2.4, "Mg–Si": 2.73, "Ba–Si": 3.42}, "neighbours": {"Ba1": "8 Si at 3.42 to 3.57 Å and 8 Mg at 3.59 to 3.70 Å", "Ba2": "9 Si at 3.42 to 3.51 Å and 5 Mg at 3.42 to 3.84 Å", "Mg1": "5 Si (1 at 2.73, 2 at 2.85 and 2 at 2.86 Å), 2 Mg at 3.30 Å and 5 Ba at 3.42 to 3.84 Å", "Mg2 and Mg3": "4 Si at 2.75 to 2.80 Å, 4 Mg at 3.27 to 3.30 Å and 4 Ba at 3.59 to 3.73 Å", "Si1 and Si2": "1 Si at 2.44 to 2.50 Å, 4 Mg at 2.73 to 2.80 Å and 4 Ba at 3.47 to 3.57 Å", "Si3": "2 Si at 2.40 and 2.44 Å (119° apart), 2 Mg at 2.85 Å and 5 Ba (2 at 3.42, 1 at 3.49 and 2 at 3.51 Å)", "Si4": "2 Si at 2.44 Å (128° apart), 3 Mg (1 at 2.75 and 2 at 2.86 Å) and 4 Ba at 3.42 Å"}, "lowest_mixture_of_other_formulas": [{"formula": "BaMg2Si2", "space_group": "I4/mmm", "share_of_atoms": 0.833, "formation_energy_eV_per_atom": -0.403, "structure_is_from": "the Materials Project"}, {"formula": "BaSi2", "space_group": "Pnma", "share_of_atoms": 0.167, "formation_energy_eV_per_atom": -0.456, "structure_is_from": "the Materials Project"}], "energy_above_that_mixture_meV_per_atom": -3}, "structure": {"cell": {"a": 12.092, "b": 4.628, "c": 15.677, "beta": 94.85}, "sites": [["Ba", "4i", 0.0596, 0, 0.3654], ["Ba", "4i", 0.1585, 0, 0.0898], ["Mg", "4i", 0.1042, 0, 0.8448], ["Mg", "4i", 0.2192, 0, 0.5688], ["Mg", "4i", 0.3388, 0, 0.2948], ["Si", "4i", 0.2787, 0, 0.7455], ["Si", "4i", 0.401, 0, 0.4702], ["Si", "4i", 0.4407, 0, 0.0577], ["Si", "4i", 0.4754, 0, 0.7954]], "relaxed_in": "r²SCAN", "before_relaxation": {"source": "a calculated one from the Materials Project", "space_group": "C2/m", "cell": {"a": 12.092, "b": 4.639, "c": 15.696, "beta": 94.99}, "sites": [["Ba", "4i", 0.0592, 0, 0.3654], ["Ba", "4i", 0.158, 0, 0.0899], ["Mg", "4i", 0.1059, 0, 0.845], ["Mg", "4i", 0.2194, 0, 0.5695], ["Mg", "4i", 0.3385, 0, 0.2951], ["Si", "4i", 0.2794, 0, 0.7459], ["Si", "4i", 0.4005, 0, 0.4704], ["Si", "4i", 0.4406, 0, 0.0575], ["Si", "4i", 0.4767, 0, 0.7955]]}}, "notes_on_the_results": {"notes": ["The relaxed crystal is itself among the listed phases, one from the Materials Project, and the Materials Project or the COD lists a sample in its space group.", "No moments survive from a start with parallel spins.", "It has no gap, as the valence and conduction bands overlap, by at least 0.31 eV."]}, "run_times": {"relaxation_and_ground_state": ["r²SCAN single point (18 atoms, 24 k-points, spin-polarised): 46 s on 4 vCPUs (AMD EPYC).", "r²SCAN single point, 3 runs (18 atoms): from 8 s (96 k-points, light settings) to 30 s (96 k-points, spin-polarised, light settings) on 16 vCPUs (AMD EPYC), summing to 49 s.", "r²SCAN relaxation (18 atoms, 96 k-points, 5 steps): 65 s on 16 vCPUs (AMD EPYC).", "r²SCAN single point with band energies, 3 runs (18 atoms, 120 k-points): from 14 s (bands at 40 k-points) to 20 s (bands at 152 k-points) on 16 vCPUs (AMD EPYC), summing to 51 s.", "Together these used 47 vCPU-minutes."]}}